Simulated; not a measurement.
{"formula": "ScZnGaAl", "space_group": "Pmmm", "property": "optical response and colour of a metal", "method": {"name": "r²SCAN", "program": "dft", "known_error": "In our tests on 21 metals, its reflectance near 633 nm missed the measured one by 4 percentage points in the median, but by 19 to 28 in copper, TiN and AuAl₂, and in an earlier test by 38 in VN."}, "notes": ["The spectrum is that of independent particles, without local fields or spin–orbit coupling. The free electrons' damping isn't calculated, but taken as 0.1 eV. The transitions between bands are smeared by 0.1 eV, and their lifetimes, which would smooth peaks and dips, are left out.", "A reflectance is a flat surface's at normal incidence, and the colour is that of its mirror reflection in daylight. They and ε are means over polarisations. The film is free-standing and has that mean ε, and the sunlight is AM1.5G. The sphere is far smaller than the wavelength, and a value for a range is a mean over photon energy.", "The lowest plasmon is taken as the first energy at which ε₁ rises through zero with an ε₂ under 2, or under 5 if that zero is sharp. The strongest peak of energy loss can lie far higher. Over 8 eV ε₁ often grazes zero, so the plasmon can be many eV wide, and another zero could have counted. Its energy hasn't been tested against measurement."], "structure": {"cell": {"a": 4.013, "b": 4.037, "c": 4.09}, "sites": [["Sc", "1a", 0, 0, 0], ["Zn", "1d", 0.5, 0, 0.5], ["Ga", "1f", 0.5, 0.5, 0], ["Al", "1g", 0, 0.5, 0.5]], "relaxed_in": "r²SCAN", "starting_structure": "a calculated one from the Alexandria database"}, "values": {"unscreened_plasma_energy_of_free_electrons_eV": 5.73, "least_unscreened_plasma_energy_over_polarisations_eV": 5.6, "polarisation_of_plasmon_and_onset": "none, as they are those of the mean ε", "lowest_plasmon_eV": 14.69, "interband_onset_eV": null, "reflectance_percent": {"450 nm": 66, "550 nm": 61, "633 nm": 58, "650 nm": 57}, "permittivity_at_633_nm": {"ε1": 7.2, "ε2": 32}, "interband_ε2": {"0.5 eV": 19, "0.75 eV": 20, "1 eV": 20, "1.25 eV": 20, "1.5 eV": 22, "2 eV": 32, "3 eV": 15, "5 eV": 12}, "colour_CIELAB": {"L*": 82, "a*": -1, "b*": -3, "C*": 3}, "sunlight_absorbed_by_an_opaque_piece_percent": 39, "daylight_through_a_10_nm_film_percent": 13, "width_of_hyperbolic_range_eV": 0.0, "absorption_of_a_small_sphere_in_water_um2_per_um3": {"400 to 700 nm": 11, "700 to 1350 nm": 5.4}, "mean_interband_ε2_from_800_to_2500_nm": 20}, "ground_state": {"method": "r²SCAN", "program": "dft", "energy_above_hull_meV_per_atom": 7, "magnetic_order": "none"}, "notes_on_the_results": {"notes": ["The free electrons' plasma energy is 5.73 eV (5.7 along a, 5.9 along b and 5.6 along c). The mean ε₁ first rises through zero at 1.19 eV, but with an ε₂ of 22 that is too damped to count as a plasmon. The lowest zero that is sharp, or has little loss, is the plasmon at 14.69 eV.", "Up to 8 eV, the mean ε₂ of the transitions between bands has a local peak of 32 at 2.1 eV. It is already over 1 at 0.3 eV, the lowest energy that is looked at, so no onset is given. A clear window, in which it stays under 1 just above the plasmon, is looked for only where the plasmon lies under 5 eV.", "At 633 nm, depending on the polarisation, it reflects 62% along a, 55% along b and 57% along c, a contrast of 7 points.", "The absorption of a small sphere of it in water has no strong, clear peak between 0.5 and 5 eV, but rises to 44 μm² per μm³ by 5 eV. The sphere's plasmon needs ε₁ near −3.5 and a small ε₂.", "From 2.00 eV to 2.34 eV, ε₁ is negative for one polarisation and positive for another, and that is the widest of several such stretches. But to count as hyperbolic it has to be larger in size than ε₂ in both, and no such range is 0.05 eV wide. Within that stretch it comes nearest at 2.20 eV, where ε is −5.6 + 31i along a, 0.82 + 27i along b and 6.7 + 38i along c."]}, "run_times": {"this_property": ["r²SCAN single point with independent-particle optics (4 atoms, 896 k-points, 26 empty bands, k·p interpolation between the k-points): 9.3 min on 4 vCPUs (AMD EPYC)."]}}